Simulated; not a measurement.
{"formula": "K2SO3", "space_group": "P-3m1", "property": "orbital make-up of the electronic states", "method": {"name": "r²SCAN, with Löwdin's projections of the states", "program": "our DFT code", "known_error": "In our tests on 61 crystals, our DFT code and VASP agreed within 0.05 eV on a centre and 1 point on a share nine times in ten, but another choice of orbitals often changes a share by 10 to 60% of itself, and typically moves a centre by 0.1 eV, or by 0.3 for an early metal's d and 0.7 for a metal's p."}, "notes": ["Our DFT code projects the states on free atoms' orbitals, made orthogonal by Löwdin's method, and our own script averages over energy, so counts and shares are approximate.", "A shell's centre is the mean energy of the middle 80% of its filled states, over all its element's atoms, and its marks are the means around their 10% and 90% points. Its count includes its share of the bonds, so a formally empty shell has one too.", "What a shell has below the lowest energy that is counted, as in the 2s bands of N, O and F, is left out, so its count can be short.", "Energies are from the valence-band top, and states are counted down to −12 eV, or −17 for K 3p. A shell may have gaps between its marks, so its centre is a mean and needn't be a level. Weight in a distant band can pull a mark far out, and the centre too.", "The shares of the highest filled and the lowest empty state are means over any states that are degenerate with them. Those within 0.3 eV can differ, since a flatter band nearby can outweigh that state.", "The remaining notes are on the crystal's structure and ground state.", "The gap in r²SCAN is typically 20 to 30% too narrow, by our tests."], "caution": "Some of these results are doubtful; see the notes after them.", "structure": {"cell": {"a": 5.945, "c": 6.953}, "sites": [["K", "1a", 0, 0, 0], ["K", "1b", 0, 0, 0.5], ["K", "2d", "1/3", "2/3", 0.1724], ["S", "2d", "1/3", "2/3", 0.6795], ["O", "6i", 0.1973, 0.8027, 0.7682]], "relaxed_in": "r²SCAN", "starting_structure": "a calculated one from the Materials Project"}, "values": {"filled_shells": {"K 3p": {"electrons_per_atom": 6.0, "centre_eV": -12.42, "lower_mark_eV": -12.8, "upper_mark_eV": -12.0}, "S 3p": {"electrons_per_atom": 2.1, "centre_eV": -5.05, "lower_mark_eV": -6.5, "upper_mark_eV": -0.2}, "O 2p": {"electrons_per_atom": 4.9, "centre_eV": -3.02, "lower_mark_eV": -6.4, "upper_mark_eV": -0.7}}, "shares_within_0.3_eV_of_the_valence_band_top_percent": {"O 2p": 58, "S 3p": 20, "the rest": 23}, "shares_within_0.3_eV_of_the_conduction_band_bottom_percent": {"S 3p": 31, "O 2p": 17, "the rest": 52}, "shares_of_the_highest_filled_state_percent": {"O 2p": 63, "S 3p": 17, "the rest": 20}, "shares_of_the_lowest_empty_state_percent": {"S 3p": 29, "O 2p": 17, "the rest": 54}}, "ground_state": {"method": "r²SCAN", "program": "our DFT code", "energy_above_hull_meV_per_atom": 86, "magnetic_order": "none"}, "notes_on_the_results": {"notes": ["The highest energy at which K 3p holds most of the states is −11.79 eV, and the next band begins 1.95 eV above that.", "The rest of the states lies in shells that aren't named, such as most elements' outer s, or in no orbital, as between the atoms. At the conduction-band bottom it is so large that the named shells are a poor description. Most metals' empty p shells aren't projected on, so their neighbours' counts and shares take in part of that weight."]}, "run_times": {"this_property": ["Our DFT code, r²SCAN single point with density of states (12 atoms, 100 k-points, 968-point k-mesh for the density of states): 9 s on 16 vCPUs (AMD EPYC)."]}}